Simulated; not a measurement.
{"formula": "Sr2CaAg", "space_group": "Cmcm", "property": "Bader charges", "method": {"name": "r²SCAN, with Bader's analysis of the density", "program": "our DFT code", "known_error": "In our tests on over 100 crystals, our DFT code's and VASP's mean charges of an element differed by 0.01 e in the median, and by about 0.3 e at most, in perchlorates, where our DFT code's match a calculation with all the electrons."}, "notes": ["A Bader charge is not an oxidation state: in a salt it's usually smaller, and in an alloy it also counts how the atoms share the space.", "Our own script averages the atoms' charges, and gives any maximum of the density on a bond between two like atoms of a non-metal or metalloid to those atoms.", "Electrons between the atoms, as in an electride, count as an atom's unless the density has a maximum there."], "caution": "The crystal's structure or ground state is in some doubt; see the notes after the results.", "values": {"mean_charges_e": {"Sr": 1.02, "Ca": 0.35, "Ag": -2.39}, "mean_basin_volumes_Å3": {"Sr": 29.9, "Ca": 40.5, "Ag": 59.4}}, "structure": {"cell": {"a": 4.275, "b": 14.054, "c": 10.642}, "sites": [["Sr", "8f", 0, 0.1391, 0.0661], ["Ca", "4c", 0, 0.4185, 0.25], ["Ag", "4c", 0, 0.7585, 0.25]], "relaxed_in": "r²SCAN", "starting_structure": "a calculated one from the Alexandria database"}, "ground_state": {"method": "r²SCAN", "program": "our DFT code", "energy_above_hull_meV_per_atom": 21, "magnetic_order": "ferromagnetic", "kind_of_order_is_decided_in_this_method": false}, "notes_on_the_results": {"notes": ["The remaining notes are on the crystal's structure and ground state.", "Another structure of this formula, one from Alexandria in space group Pnma, lies 8 meV per atom below the crystal.", "The magnetic order is undecided, since the lowest states are too close to rank with confidence. DFT often gives a metal weak moments that the real one lacks, so this one's may not be real."]}, "run_times": {"this_property": ["Our DFT code, r²SCAN single point with Bader charges (8 atoms, 288 k-points, spin-polarised): 46 s on 16 vCPUs (AMD EPYC)."]}}